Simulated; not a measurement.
{"formula": "PbReO4Cl", "space_group": "C2/m", "property": "refractive index and optical absorption", "method": {"name": "r²SCAN+rVV10 by independent particles, moved to HSE06's gap, without excitons, local fields, phonons or spin–orbit coupling", "program": "dft", "known_error": "In our tests on 54 crystals with direct gaps over 1.2 eV, it missed the refractive index measured below the gap by 3% on average, while Abbe numbers were about a quarter too high, and absorption near the edge was often only half the measured."}, "notes": ["If p, d or f levels of Pb and Re form a band edge, spin–orbit coupling mixes them, which can brighten a weak or forbidden transition, though not one that parity forbids, and can shrink the spread between polarisations.", "The onsets share the error of HSE06's gap. In our tests on 35 oxides of early transition metals to which it gave over 4 eV, HSE06's gap was always wider than the measured one, mostly an edge of absorption, by 1.0 eV on average.", "In our tests on five halides of Tl or Pb, HSE06's gap with the coupling was 0.4 to 1.0 eV narrower than the measured one.", "Coordinates of k are in the reciprocal axes of the conventional cell.", "The remaining notes are on the crystal's structure and ground state.", "The gap in r²SCAN+rVV10 is typically 20 to 30% too narrow, by our tests.", "With spin–orbit coupling a gap in r²SCAN+rVV10 is usually too narrow, so it needn't be nearer the real one than the gap without."], "caution": "Some of these results are doubtful; see the notes after them.", "values": {"refractive_index_at_long_wavelengths": 1.97, "electronic_permittivity": 3.9, "refractive_index_at_589_nm": 2.03, "refractive_index_at_589_nm_by_polarisation": {"along b": 1.95, "nearly perpendicular to the ab plane": 2.07, "at 7° from a": 2.08}, "birefringence_at_long_wavelengths": 0.111, "birefringence_at_589_nm": 0.125, "abbe_number": 22, "onset_of_direct_absorption_at_1_per_μm_eV": 4.11, "onset_above_band_gap_eV": 0.08, "onset_of_direct_absorption_at_10_per_μm_eV": 4.28, "direct_absorption_at_589_nm_per_μm": 0, "efficiency_of_an_ideal_solar_cell_0.5_μm_thick_by_direct_absorption_percent": 0.0}, "structure": {"cell": {"a": 10.901, "b": 7.76, "c": 7.258, "beta": 107.74}, "sites": [["Pb", "4i", 0.2003, 0, 0.1154], ["Re", "4i", 0.364, 0, 0.7355], ["O", "4i", 0.3054, 0, 0.487], ["O", "4i", 0.4707, 0, 0.1954], ["O", "8j", 0.1914, 0.3204, 0.1707], ["Cl", "4i", 0.0072, 0, 0.7535]], "relaxed_in": "r²SCAN+rVV10", "starting_structure": "a calculated one from the Alexandria database"}, "ground_state": {"method": "r²SCAN+rVV10", "program": "dft", "energy_above_hull_meV_per_atom": 54, "magnetic_order": "none"}, "notes_on_the_results": {"notes": ["Every transition is moved up by 0.72 eV, which makes the least direct gap 4.07 eV, as in HSE06. The band gap in HSE06 is 4.03 eV, and without phonons nothing is absorbed between the two.", "The transition across r²SCAN+rVV10's least direct gap, at the zone-boundary point k = (1, 0, 0), is forbidden or nearly so: its Kane energy 2|p|²/m is under 0.01 eV. The first transition at that point whose mean Kane energy is 1 eV or more lies 1.13 eV higher.", "Some polarisation reaches 1 per μm at 4.08 eV, and at 4.20 eV all of them do, a spread of 0.12 eV. The first polarisation lies at 5° from c and the last along b, 90° apart.", "Up to 11 eV, the mean ε₂, smoothed by 0.1 eV, has peaks of 1.2 at 4.4 eV, 8.6 at 5.9 eV, 5.0 at 8.1 eV and 4.1 at 9.2 eV.", "Spin–orbit coupling, which is left out, narrows the least direct gap by 0.23 eV, and may move the onsets by as much.", "The remaining notes are on the crystal's structure and ground state.", "The crystal lies 54 meV per atom above another structure of this formula, a measured one (COD 2208194) in space group Pmn2_1."]}, "run_times": {"this_property": ["HSE06 single point with band energies (14 atoms, 18 k-points, bands at 6 k-points): 14 s on 16 vCPUs (Intel Xeon).", "r²SCAN+rVV10 single point with independent-particle optics (14 atoms, 60 k-points, 30-point k-mesh for the optics, 126 bands, k·p interpolation between the k-points): 1.9 min on 4 vCPUs (Intel Xeon).", "r²SCAN+rVV10 single point with independent-particle optics (14 atoms, 60 k-points, 1 k-point for the optics, 37 empty bands): 59 s on 4 vCPUs (Intel Xeon).", "Together these used 15 vCPU-minutes."]}}